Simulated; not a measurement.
{"formula": "KNaThF6", "space_group": "P-3", "property": "refractive index and optical absorption", "method": {"name": "r²SCAN by independent particles, moved to HSE06's gap, without excitons, local fields, phonons or spin–orbit coupling", "program": "dft", "known_error": "In our tests on 54 crystals with direct gaps over 1.2 eV, it missed the refractive index measured below the gap by 3% on average, while Abbe numbers were about a quarter too high, and absorption near the edge was often only half the measured."}, "notes": ["The onsets rest on HSE06's gap, which is too narrow in such halides, and leave out excitons, which lower a real edge and so take back part of that error. In our tests on five, that gap lay from 1.5 eV under the measured edge of absorption to 0.3 above it.", "The remaining notes are on the crystal's structure and ground state.", "The gap of a halide in r²SCAN is typically 25 to 35% too narrow, by our tests.", "With spin–orbit coupling a gap in r²SCAN is usually too narrow, so it needn't be nearer the real one than the gap without."], "caution": "Some of these results are doubtful; see the notes after them.", "values": {"refractive_index_at_long_wavelengths": 1.48, "electronic_permittivity": 2.18, "refractive_index_at_589_nm": 1.48, "refractive_index_at_589_nm_by_polarisation": {"across c": 1.48, "along c": 1.49}, "birefringence_at_long_wavelengths": 0.01, "birefringence_at_589_nm": 0.011, "abbe_number": 98, "onset_of_direct_absorption_at_1_per_μm_eV": 9.49, "onset_above_band_gap_eV": 0.18, "onset_of_direct_absorption_at_10_per_μm_eV": 9.62, "direct_absorption_at_589_nm_per_μm": 0, "efficiency_of_an_ideal_solar_cell_0.5_μm_thick_by_direct_absorption_percent": 0.0}, "structure": {"cell": {"a": 6.288, "c": 7.864}, "sites": [["K", "2d", "1/3", "2/3", 0.1096], ["Na", "2c", 0, 0, 0.2657], ["Th", "2d", "1/3", "2/3", 0.6234], ["F", "6g", 0.0774, 0.3875, 0.4011], ["F", "6g", 0.1052, 0.381, 0.8247]], "relaxed_in": "r²SCAN", "starting_structure": "a measured one from the Crystallography Open Database"}, "ground_state": {"method": "r²SCAN", "program": "dft", "energy_above_hull_meV_per_atom": 0, "magnetic_order": "none"}, "notes_on_the_results": {"notes": ["Every transition is moved up by 1.84 eV, which makes the least direct gap 9.35 eV, as in HSE06. The band gap in HSE06 is 9.31 eV, and without phonons nothing is absorbed between the two.", "The transition across r²SCAN's least direct gap, at Γ, is forbidden or nearly so: its Kane energy 2|p|²/m is under 0.01 eV. The first transition at that point whose mean Kane energy is 1 eV or more lies 0.47 eV higher.", "The polarisations' onsets lie close together: their spread, from where one reaches 1 per μm to where all do, is 0.01 eV.", "Up to 16 eV, the mean ε₂, smoothed, has peaks of 1.7 at 9.9 eV, 2.5 at 13.3 eV and 2.6 at 14.0 eV.", "Spin–orbit coupling, which is left out, narrows the least direct gap by 0.17 eV, and may move the onsets by as much."]}, "run_times": {"this_property": ["HSE06 single point with band energies (18 atoms, 18 k-points, bands at 3 k-points): 17 s on 16 vCPUs (AMD EPYC).", "r²SCAN single point with independent-particle optics, 2 runs (18 atoms, 81 k-points): 17 s (1 k-point for the optics, 70 empty bands) and 4.9 min (93 empty bands) on 4 vCPUs (AMD EPYC).", "Together these used 25 vCPU-minutes."]}}